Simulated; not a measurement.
{"formula": "FeSn2", "space_group": "I4/mcm", "property": "lattice thermal conductivity", "of": {"temperature_K": 300}, "method": {"name": "the phonons' Boltzmann equation with three-phonon, four-phonon and isotope scattering but none by electrons or spins, and wave-like tunnelling between branches, on forces from r²SCAN", "program": "The DFT code, phono3py 4.13 and FourPhonon 1.3, with our own scripts for the force constants", "known_error": "In our test on six metals, against the lattice's part in published calculations that have the electrons' scattering, three came within 15% and three were about 2 to 4 times too high, and four carbides and nitrides that we checked for their high values were 4 to 9 times too high."}, "notes": ["The conductivity is a mean over directions, for the perfect lattice as it is at 0 K, whether or not that survives to this temperature.", "The force constants were fitted to the forces in 54 randomly displaced supercells, without the long-range forces of Born charges, which need a gap.", "The forces are those of its antiferromagnetic order at 0 K. Heat that the spins carry is left out, and so is their scattering of phonons.", "In r²SCAN the crystal has no gap, or one of under 0.1 eV. Heat that electrons carry, which is most of a good metal's, is left out, and so is their scattering of phonons. In our test, InAs, InSb and black phosphorus, whose calculated gaps are under 0.1 eV, came within 13% of their measured conductivities. Cu, TiC and θ-TaN came within 15% of the lattice's part in published calculations that have that scattering, but W was 4 times as high. Al was about 2 to 3.5 times as high as published even without it.", "The strongest bonds set the cubic forces' share, which says little of a loosely held atom.", "The carriers' medians are weighted by the heat that each mode carries, and that of the free path needn't be the product of the other two. These medians follow whichever modes still carry the heat, so more scattering can raise them.", "Branches are counted from the lowest at each wavevector.", "The phonons' mesh has 2,106 wavevectors, and a listed mode's share of the heat is that of all its equivalent wavevectors together. The modes nearest Γ also stand for the longer waves that the mesh misses, so their shares, and those of the lowest frequencies, depend on the mesh.", "Tunnelling between branches is in the conductivity, and is left out of the shares of the heat and of the medians. Tunnelling isn't calculated again for any figure in grains, with one isotope or without four-phonon scattering.", "The grains' walls are taken to scatter every phonon.", "The heat capacity and the diffusivity too are the vibrations' alone.", "The supercells' electrons are smeared by 0.2 eV, which weakens any anomaly that comes from the Fermi surface.", "Wavevectors q are in the reciprocal axes of the conventional cell.", "The values leave out spin–orbit coupling.", "The remaining notes are on the crystal's structure and ground state.", "r²SCAN puts the magnetic metals Cr, Fe and Co too low in energy beside many of their compounds, so one that has been made can seem unstable, most of all where that element is among its competing phases. r²SCAN puts grey tin, the reference for Sn, about 0.1 eV per atom too far below white tin, the metal (against the real difference in Mehl et al., arXiv:2010.07168). So a metal's formation energy can be about 0.1 eV too high for each Sn atom, as our fit to measured intermetallics also finds, with a wide scatter. That changes its energy above the hull only where elemental Sn is a competing phase.", "r²SCAN can give a metal moments that are too large, or that the real one lacks, and can choose the wrong order."], "values": {"conductivity_W_per_m_K": 5.2, "conductivity_by_axis_W_per_m_K": {"a": 4.7, "b": 4.7, "c": 6.2}, "isotopically_pure_conductivity_W_per_m_K": 5.3, "conductivity_in_100_nm_grains_W_per_m_K": 3.3, "lattice_thermal_diffusivity_mm2_per_s": 2.5, "isochoric_heat_capacity_MJ_per_m3_K": 2.08, "heat_carriers": {"median_free_path_nm": 34, "median_speed_km_per_s": 2.4, "median_lifetime_ps": 13, "percent_of_heat_capacity_that_carries_half_the_heat": 1.0}, "frequency_below_which_heat_is_carried_cm-1": {"50%": 53, "90%": 139}, "percent_of_heat_by_frequency_cm-1": {"0 to 20": 6, "20 to 40": 33, "40 to 60": 19, "60 to 80": 10, "80 to 100": 7, "100 to 120": 9, "120 to 140": 7, "140 to 160": 6, "over 160": 3}, "percent_of_heat_by_branch": {"1": 17, "2": 23, "3": 33, "4": 2, "5": 1, "6": 5, "7 to 18": 20}, "modes_that_carry_the_most_heat": [{"branch": 3, "at": "q = (1/9, 0, 0)", "equivalent_wavevectors": 4, "frequency_cm-1": 26, "speed_km_per_s": 4.5, "lifetime_ps": 110, "percent_of_heat": 5.6}, {"branch": 3, "at": "q = (1/9, 0, 1/13)", "equivalent_wavevectors": 8, "frequency_cm-1": 32, "speed_km_per_s": 4.2, "lifetime_ps": 47, "percent_of_heat": 3.6}, {"branch": 3, "at": "q = (0, 0, 1/13)", "equivalent_wavevectors": 2, "frequency_cm-1": 22, "speed_km_per_s": 4.6, "lifetime_ps": 130, "percent_of_heat": 3.0}, {"branch": 2, "at": "q = (1/9, 0, 1/13)", "equivalent_wavevectors": 8, "frequency_cm-1": 21, "speed_km_per_s": 2.7, "lifetime_ps": 94, "percent_of_heat": 2.9}, {"branch": 3, "at": "q = (1/9, 1/9, 1/13)", "equivalent_wavevectors": 8, "frequency_cm-1": 40, "speed_km_per_s": 4.2, "lifetime_ps": 25, "percent_of_heat": 1.8}, {"branch": 2, "at": "q = (1/9, 1/9, 0)", "equivalent_wavevectors": 4, "frequency_cm-1": 24, "speed_km_per_s": 2.8, "lifetime_ps": 96, "percent_of_heat": 1.7}, {"branch": 3, "at": "q = (1/9, 1/9, 0)", "equivalent_wavevectors": 4, "frequency_cm-1": 35, "speed_km_per_s": 4.3, "lifetime_ps": 40, "percent_of_heat": 1.7}, {"branch": 2, "at": "q = (1/9, 0, 0)", "equivalent_wavevectors": 4, "frequency_cm-1": 16, "speed_km_per_s": 2.8, "lifetime_ps": 78, "percent_of_heat": 1.6}], "heat_capacity_weighted_anharmonic_linewidth_percent_of_frequency": 1.4, "cubic_forces_at_classical_thermal_displacements_percent_of_harmonic": 17, "four_phonon_percent_of_heat_carrying_phonons_scattering": 8, "tunnelling_percent_of_conductivity": 2}, "structure": {"cell": {"a": 6.589, "c": 5.311}, "sites": [["Fe", "4a", 0, 0, 0.25], ["Sn", "8h", 0.1611, 0.6611, 0]], "relaxed_in": "r²SCAN", "starting_structure": "a measured one from the Crystallography Open Database"}, "ground_state": {"method": "r²SCAN", "program": "dft", "energy_above_hull_meV_per_atom": 124, "magnetic_order": "antiferromagnetic"}, "notes_on_the_results": {"notes": ["The conductivity would be 9% higher without four-phonon scattering, and 1% lower in the relaxation-time approximation.", "Our own correction for the longest sound waves, which phono3py's mesh samples poorly, gives 11% of the conductivity.", "A separate calculation of its harmonic spectrum, by frozen waves, found no imaginary mode at its own wavevectors."]}, "run_times": {"this_property": ["Drawing of randomly displaced supercells: 1 s on 4 vCPUs (AMD EPYC).", "r²SCAN single point, 58 runs (spin-polarised): from 1.7 min (36 atoms, 3×3×3 k-mesh) to 1.7 h (60 atoms, 48 k-points) on 16 vCPUs, summing to 8.7 h.", "phono3py and FourPhonon, phonon Boltzmann transport with three-phonon scattering and randomly sampled four-phonon processes, after a fit of force constants to given forces (6 atoms, 2,106 three-phonon q-points): 3.0 min on 16 vCPUs (AMD EPYC).", "Together these used 140 vCPU-hours."]}}